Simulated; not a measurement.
{"formula": "LiBaAuS2", "space_group": "P2/c", "property": "orbital make-up of the electronic states", "method": {"name": "r²SCAN+rVV10, with Löwdin's projections of the states", "program": "our DFT code", "known_error": "In our tests on 61 crystals, our DFT code and VASP agreed within 0.05 eV on a centre and 1 point on a share nine times in ten, but another choice of orbitals often changes a share by 10 to 60% of itself, and typically moves a centre by 0.1 eV, or by 0.3 for an early metal's d and 0.7 for a metal's p."}, "notes": ["Our DFT code projects the states on free atoms' orbitals, made orthogonal by Löwdin's method, and our own script averages over energy, so counts and shares are approximate.", "A shell's centre is the mean energy of the middle 80% of its filled states, over all its element's atoms, and its marks are the means around their 10% and 90% points. Its count includes its share of the bonds, so a formally empty shell has one too.", "Energies are from the valence-band top, and states are counted down to −12 eV, or −17 for Ba 5p and S 3p. A shell may have gaps between its marks, so its centre is a mean and needn't be a level. Weight in a distant band can pull a mark far out, and the centre too.", "The shares of the highest filled and the lowest empty state are means over any states that are degenerate with them. Those within 0.3 eV can differ, since a flatter band nearby can outweigh that state.", "The rest of the states lies in shells that aren't named, such as most elements' outer s, or in no orbital, as between the atoms. Most metals' empty p shells aren't projected on, so their neighbours' counts and shares take in part of that weight.", "The empty d shell of Ba is projected on for the shares, and not for the counts.", "The d shell of Ba is wide enough to take in part of the neighbours' states, so its weight in the filled states can be too high.", "These states are calculated without spin–orbit coupling, which would split Au 5d and Ba 5p.", "The remaining notes are on the crystal's structure and ground state.", "The gap in r²SCAN+rVV10 is typically 20 to 30% too narrow, by our tests."], "values": {"filled_shells": {"Ba 5p": {"electrons_per_atom": 6.0, "centre_eV": -12.35, "lower_mark_eV": -13.2, "upper_mark_eV": -11.3}, "Au 5d": {"electrons_per_atom": 9.6, "centre_eV": -3.38, "lower_mark_eV": -4.7, "upper_mark_eV": -1.5}, "S 3p": {"electrons_per_atom": 5.2, "centre_eV": -2.03, "lower_mark_eV": -4.7, "upper_mark_eV": -0.5}}, "shares_within_0.3_eV_of_the_valence_band_top_percent": {"S 3p": 76, "Au 5d": 18, "Ba 5d": 3, "the rest": 3}, "shares_within_0.3_eV_of_the_conduction_band_bottom_percent": {"Ba 5d": 69, "S 3p": 2, "the rest": 28}, "shares_of_the_highest_filled_state_percent": {"S 3p": 79, "Au 5d": 18, "Ba 5d": 1, "the rest": 2}, "shares_of_the_lowest_empty_state_percent": {"Ba 5d": 73, "S 3p": 1, "the rest": 26}}, "structure": {"cell": {"a": 6.864, "b": 4.965, "c": 7.292, "beta": 103.26}, "sites": [["Li", "2e", 0, 0.4773, 0.25], ["Ba", "2f", 0.5, 0.8039, 0.25], ["Au", "2a", 0, 0, 0], ["S", "4g", 0.2503, 0.3177, 0.0478]], "relaxed_in": "r²SCAN+rVV10", "starting_structure": "a calculated one from the Alexandria database"}, "ground_state": {"method": "r²SCAN+rVV10", "program": "our DFT code", "energy_above_hull_meV_per_atom": 35, "magnetic_order": "none"}, "notes_on_the_results": {"notes": ["The highest energy at which Ba 5p holds most of the states is −11.98 eV, with no empty range between that and the next filled states."]}, "run_times": {"this_property": ["Our DFT code, r²SCAN+rVV10 single point with density of states, 2 runs (10 atoms, 80 k-points, 792-point k-mesh for the density of states): 35 to 36 s each on 16 vCPUs (Intel Xeon).", "Of these, the runs added for the analysis of the shells (methods run: r²SCAN+rVV10) used 9.6 vCPU-minutes.", "Of these, the runs added for the analysis of the band edges (methods run: r²SCAN+rVV10) used 9.3 vCPU-minutes.", "A calculation may also rest on runs that weren't added for it."]}}